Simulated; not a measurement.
{"formula": "Li2C6H4O8S2·2H2O", "space_group": "P-1", "property": "electronic permittivity and Born charges", "method": {"name": "HSE06 perturbation theory, with the ions held, on the structure from r²SCAN+rVV10", "program": "dft", "known_error": "In our tests of HSE06 on 19 crystals without moments, the electronic permittivity was typically 2% from the measured one, and at worst 35% too low, but no tested crystal was molecular or hydrogen-bonded."}, "notes": ["The indices and the reflectance, at normal incidence, hold well below the gap and above the vibrations, and the polarisability is by Clausius and Mossotti's relation. A single permittivity is a mean over directions, and the single index and the reflectance follow from the mean electronic permittivity. The principal indices are listed lowest first, and the birefringence is their spread.", "Tensors have x along a and y in the plane of a and b, and a Born tensor is that of the atom at its site's listed position, with a row for each direction of the field. An element's sites are numbered in the structure's order.", "The structure's stability wasn't tested in HSE06.", "The remaining notes are on the crystal's structure and ground state.", "The gap in r²SCAN+rVV10 is typically 20 to 30% too narrow, by our tests."], "values": {"electronic_permittivity": 2.58, "refractive_index": 1.61, "principal_refractive_indices": [1.474, 1.634, 1.705], "birefringence": 0.231, "reflectance_below_the_gap": 0.054, "electronic_polarisability_Å3_per_formula_unit": 22.1, "electronic_permittivity_tensor": [[2.39, -0.26, -0.18], [-0.26, 2.56, 0.01], [-0.18, 0.01, 2.8]], "born_charges_e": [{"site": "Li", "mean": 1.22, "tensor": [[1.16, 0.03, -0.16], [0.06, 1.0, -0.12], [-0.04, -0.14, 1.51]]}, {"site": "H1", "mean": 0.63, "tensor": [[0.78, -0.3, -0.2], [-0.33, 0.74, 0.19], [-0.14, 0.07, 0.37]]}, {"site": "H2", "mean": 0.67, "tensor": [[0.53, 0.33, -0.07], [0.34, 1.05, -0.06], [0.03, 0.11, 0.43]]}, {"site": "H3", "mean": 0.14, "tensor": [[0.14, 0.03, 0], [0.06, 0.13, 0.01], [-0.01, 0.04, 0.15]]}, {"site": "H4", "mean": 0.74, "tensor": [[0.87, -0.39, 0.17], [-0.54, 0.88, -0.15], [0.33, -0.36, 0.46]]}, {"site": "C1", "mean": -0.13, "tensor": [[-0.05, 0.08, -0.34], [-0.21, -0.08, 0.51], [0.24, -0.33, -0.26]]}, {"site": "C2", "mean": -0.33, "tensor": [[-0.35, -0.07, 0.26], [0.13, -0.21, -0.33], [-0.01, 0.11, -0.44]]}, {"site": "C3", "mean": 0.6, "tensor": [[0.03, 0.11, 0.34], [0.21, 0.29, -1.0], [0.02, -0.63, 1.48]]}, {"site": "O1", "mean": -1.22, "tensor": [[-1.33, 0.07, 0.11], [0.2, -1.39, 0.01], [-0.12, 0.02, -0.94]]}, {"site": "O2", "mean": -1.47, "tensor": [[-1.57, -0.51, 0.6], [-0.29, -1.3, 0.2], [0.48, 0.35, -1.55]]}, {"site": "O3", "mean": -1.35, "tensor": [[-1.32, 0.73, -0.07], [0.59, -1.79, 0.12], [0.05, -0.04, -0.95]]}, {"site": "O4", "mean": -1.56, "tensor": [[-1.51, -0.22, -0.34], [-0.38, -1.36, -0.46], [-0.57, -0.35, -1.8]]}, {"site": "O5", "mean": -1.24, "tensor": [[-0.76, 0.22, -0.14], [0.23, -1.09, 0.73], [-0.09, 0.84, -1.87]]}, {"site": "S", "mean": 3.29, "tensor": [[3.35, -0.12, -0.18], [-0.07, 3.14, 0.37], [-0.14, 0.32, 3.38]]}]}, "structure": {"cell": {"a": 4.686, "b": 7.057, "c": 8.341, "alpha": 92.62, "beta": 95.51, "gamma": 101.29}, "sites": [["Li", "2i", 0.1804, 0.3529, 0.4726], ["H", "2i", 0.0032, 0.0753, 0.2818], ["H", "2i", 0.2344, 0.9757, 0.6078], ["H", "2i", 0.3348, 0.8078, 0.9541], ["H", "2i", 0.3718, 0.7324, 0.6853], ["C", "2i", 0.4065, 0.6729, 0.9729], ["C", "2i", 0.4048, 0.5984, 0.1241], ["C", "2i", 0.5022, 0.5744, 0.8471], ["O", "2i", 0.11, 0.8623, 0.6471], ["O", "2i", 0.0796, 0.5903, 0.3586], ["O", "2i", 0.1892, 0.8893, 0.2162], ["O", "2i", 0.4387, 0.2068, 0.5987], ["O", "2i", 0.5074, 0.641, 0.6972], ["S", "2i", 0.298, 0.7291, 0.2853]], "relaxed_in": "r²SCAN+rVV10", "starting_structure": "a measured one from the Crystallography Open Database"}, "ground_state": {"method": "r²SCAN+rVV10", "program": "dft", "energy_above_hull_meV_per_atom": 126, "magnetic_order": "none"}, "notes_on_the_results": {"notes": ["Light that passes straight through the layers has indices of 1.520 and 1.688, which differ by 0.168."]}, "run_times": {"this_property": ["HSE06 single point (28 atoms, 12 k-points): 11 s on 16 vCPUs (AMD EPYC).", "HSE06 DFPT permittivity and Born charges with their ground state (28 atoms, 12 k-points, further k-points of its own for the field's response): 62 s on 16 vCPUs (AMD EPYC).", "Together these used 19 vCPU-minutes."]}}